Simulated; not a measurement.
{"formula": "Y(OH)2I", "space_group": "P2_1/m", "property": "refractive index and optical absorption", "method": {"name": "r²SCAN+rVV10 by independent particles, moved to HSE06's gap, without excitons, local fields, phonons or spin–orbit coupling", "program": "dft", "known_error": "In our tests on 54 crystals with direct gaps over 1.2 eV, it missed the refractive index measured below the gap by 3% on average, while Abbe numbers were about a quarter too high, and absorption near the edge was often only half the measured."}, "notes": ["Local fields would lower the index and the absorption most for light polarised perpendicular to its layers. In our tests on four layered semiconductors, that index less the one within the layers was 0.2 to 0.6 too high, so a large birefringence may be half the real one, and a small one many times too small or of the wrong sign. If p, d or f levels of I form a band edge, spin–orbit coupling mixes them, which can brighten a weak or forbidden transition, though not one that parity forbids, and can shrink the spread between polarisations.", "The onsets share the error of HSE06's gap. In our tests on 150 semiconductors to which it gave 1 to 4 eV, HSE06 missed the measured gap by 0.3 eV on average, and was up to about 1 eV too narrow in ionic ones.", "The remaining notes are on the crystal's structure and ground state.", "The gap in r²SCAN+rVV10 is typically 20 to 30% too narrow, by our tests.", "With spin–orbit coupling a gap in r²SCAN+rVV10 is usually too narrow, so it needn't be nearer the real one than the gap without."], "caution": "Some of these results are doubtful; see the notes after them.", "structure": {"cell": {"a": 6.316, "b": 3.781, "c": 7.486, "beta": 107.18}, "sites": [["Y", "2e", 0.2165, 0.25, 0.4087], ["O", "2e", 0.0482, 0.25, 0.6439], ["O", "2e", 0.6085, 0.25, 0.4301], ["H", "2e", 0.1412, 0.25, 0.7728], ["H", "2e", 0.6146, 0.25, 0.3023], ["I", "2e", 0.7168, 0.25, 0.9153]], "relaxed_in": "r²SCAN+rVV10", "starting_structure": "a calculated one, made by putting other elements into a structure from the Materials Project or the Crystallography Open Database and relaxing it with the learned potential PET-OMat"}, "values": {"refractive_index_at_long_wavelengths": 2.04, "electronic_permittivity": 4.15, "refractive_index_at_589_nm": 2.09, "refractive_index_at_589_nm_by_polarisation": {"nearly perpendicular to the bc plane": 2.02, "along b": 2.12, "at 9° from c": 2.14}, "birefringence_at_long_wavelengths": 0.115, "birefringence_at_589_nm": 0.123, "abbe_number": 25, "onset_of_direct_absorption_at_1_per_μm_eV": 4.17, "onset_above_band_gap_eV": 0.56, "onset_of_direct_absorption_at_10_per_μm_eV": 4.91, "direct_absorption_at_589_nm_per_μm": 0, "efficiency_of_an_ideal_solar_cell_0.5_μm_thick_by_direct_absorption_percent": 0.1}, "ground_state": {"method": "r²SCAN+rVV10", "program": "dft", "energy_above_hull_meV_per_atom": 2, "magnetic_order": "none"}, "notes_on_the_results": {"notes": ["Every transition is moved up by 0.66 eV, which makes the least direct gap 3.61 eV, as in HSE06. That is also its band gap.", "The transition across r²SCAN+rVV10's least direct gap, at Γ, is forbidden or nearly so: its Kane energy 2|p|²/m is under 0.01 eV. The first transition at that point whose mean Kane energy is 1 eV or more lies 0.92 eV higher.", "Direct absorption that is under 1 per μm, but can still matter in a thick piece, begins at the least direct gap of 3.61 eV.", "Some polarisation reaches 1 per μm at 4.00 eV, and at 4.53 eV all of them do, a spread of 0.53 eV. The first polarisation lies along b and the last at 30° from c, 90° apart.", "Up to 11 eV, the mean ε₂, smoothed by 0.1 eV, has peaks of 6.1 at 6.4 eV, 6.1 at 7.2 eV and 5.1 at 8.4 eV.", "Spin–orbit coupling, which is left out, narrows the least direct gap by 0.22 eV, and may move the onsets by as much."]}, "run_times": {"this_property": ["HSE06 single point with band energies (12 atoms, 48 k-points, bands at 3 k-points): 12 s on 16 vCPUs (AMD EPYC).", "r²SCAN+rVV10 single point with independent-particle optics (12 atoms, 96 k-points, 48-point k-mesh for the optics, 89 bands, k·p interpolation between the k-points): 98 s on 4 vCPUs (Intel Xeon).", "r²SCAN+rVV10 single point with independent-particle optics (12 atoms, 96 k-points, 1 k-point for the optics, 30 empty bands): 41 s on 4 vCPUs (Intel Xeon).", "Together these used 12 vCPU-minutes."]}}